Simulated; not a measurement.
{"formula": "C10H16Cl4Se", "space_group": "C2/c", "property": "effective masses", "method": {"name": "r²SCAN+rVV10 without spin–orbit coupling or phonons, as the bare bands' conductivity masses, averaged over each edge's carriers at 300 K", "program": "The DFT code and BoltzTraP2 26.3.1", "known_error": "We have no test on crystals of molecules or on bands as narrow as its electrons', whose masses depend strongly on the functional, and whose real carriers often hop as small polarons."}, "notes": ["A carrier's mass is the harmonic mean over directions.", "The distance to the next band is the least at one k-point, among the states within 0.1 eV of the edge.", "A density-of-states mass gives the effective density of states at 300 K, and can lie under the conductivity mass where a band isn't parabolic.", "Values are capped at 50 mₑ. A heavier mass is only rough, and the interpolation's noise can make it far too light.", "Coordinates of k are in the reciprocal axes of the conventional cell.", "The remaining notes are on the crystal's structure and ground state.", "In a crystal of molecules, the gap in r²SCAN+rVV10 was typically 35 to 45% narrower than by G₀W₀ in our tests."], "caution": "Some of these results are doubtful; see the notes after them.", "structure": {"cell": {"a": 20.424, "b": 5.931, "c": 14.697, "beta": 133.8}, "sites": [["C", "8f", 0.0558, 0.0413, 0.2063], ["C", "8f", 0.0918, 0.2547, 0.2886], ["C", "8f", 0.1048, 0.0374, 0.1606], ["C", "8f", 0.1502, 0.3748, 0.274], ["C", "8f", 0.1895, 0.1816, 0.2566], ["H", "8f", 0.0177, 0.0386, 0.3723], ["H", "8f", 0.0622, 0.1167, 0.0679], ["H", "8f", 0.0753, 0.1036, 0.7665], ["H", "8f", 0.1091, 0.4827, 0.1906], ["H", "8f", 0.1202, 0.1333, 0.6526], ["H", "8f", 0.1318, 0.2158, 0.3873], ["H", "8f", 0.2203, 0.2399, 0.2231], ["H", "8f", 0.2404, 0.0919, 0.3458], ["Se", "4e", 0, 0.4676, 0.25], ["Cl", "8f", 0.0745, 0.4827, 0.4661], ["Cl", "8f", 0.233, 0.4421, 0.905]], "relaxed_in": "r²SCAN+rVV10", "starting_structure": "a measured one from the Crystallography Open Database"}, "values": {"electron_mass_mₑ": "over 50", "electron_masses_by_direction_mₑ": {"at 8° from c": 39, "at 8° from the normal to the bc plane": 50, "along b": "over 50"}, "electron_density_of_states_mass_mₑ": 17, "effective_density_of_conduction_states_at_300_K_per_cm3": 1.8e+21, "conduction_bottom_at": "zone-boundary point k = (1, 0, 0)", "distance_to_the_next_conduction_band_eV": 0.0, "hole_mass_mₑ": 2.8, "hole_masses_by_direction_mₑ": {"along c": 1.7, "along b": 2.3, "normal to the bc plane": 19}, "hole_density_of_states_mass_mₑ": 3.1, "effective_density_of_valence_states_at_300_K_per_cm3": 1.4e+20, "valence_top_at": "Γ", "distance_to_the_next_valence_band_eV": 0.06}, "ground_state": {"method": "r²SCAN+rVV10", "program": "dft", "energy_above_hull_meV_per_atom": 85, "magnetic_order": "none"}, "notes_on_the_results": {"notes": ["Electrons, whose edge lies at the zone-boundary point k = (1, 0, 0): 39.0 mₑ at 8° from c, 49.8 at 8° from the normal to the bc plane and 130 along b, with a harmonic mean of 56. Their density-of-states mass, with all bands and valleys, is 17.3 mₑ. At the edge's own wavevector, the next band lies 0.08 eV higher. Among the states within 0.1 eV of the edge, that vertical distance falls to zero.", "A check of the slopes at some points suggests that the interpolation makes the holes about 9% too heavy."]}, "run_times": {"this_property": ["r²SCAN+rVV10 single point with band energies, 6 runs (62 atoms, 24 k-points): from 15 s (bands at 17 k-points) to 86 s (bands at 320 k-points) on 16 vCPUs (Intel Xeon), summing to 5.0 min.", "BoltzTraP2, band interpolation and Boltzmann transport (62 atoms, 6 bands, 335 irreducible k-points): 10 s on 4 vCPUs (AMD EPYC).", "Together these used 81 vCPU-minutes."]}}